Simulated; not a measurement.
{"material": "amorphous Ta₈₁Hf₁₁Ga₈ oxide", "family": "optical oxide films and glasses", "design": {"base": "Ta", "second": "Ga", "second_percent": 8, "third": "Hf", "third_percent": 11, "fourth": null, "fourth_percent": 0}, "nominal_atomic_percent": {"Ga": 2.38, "Hf": 3.27, "O": 70.28, "Ta": 24.07}, "method": "One cell of this glass, which learned potentials quenched from the melt and DFT then relaxed. One cell's values scatter about the glass's. Springs kept the hot anions from pairing. So fast a quench leaves more disorder than a real glass has, and the composition may really crystallise or unmix. VASP then calculated the cells in r²SCAN+rVV10 at one k-point, without spin. A cell counts as relaxed if no force is over 0.15 eV/Å. A learned potential proposes how the ions follow a strain or a field, and directions in which it slides are pinned. That can leave one cell's modulus a fifth too high. The moduli are Voigt's averages, an upper bound. Neighbours are counted within 1.32 times the cation's usual distance to its three nearest anions, and their means are over the cations. The mean bond length averages each kind of bond's median. The formation energy is from the elements' crystals and molecules, whose runs had their own cutoff and k-meshes, with no correction. The electrons' responses are plain r²SCAN's. The spectrum is of independent electrons on a finer mesh, with the empty bands raised by HSE06's shift. Tauc's line is fitted where α is 30,000 to 200,000 per cm, and no gap is given where it ends well below the cells' lowest transitions. The index is at 633 nm, from ε∞ in a finite field, with that spectrum's dispersion.", "check_against_measurements": {"summary": "Against measurements on dense films and bulk glasses of oxides and oxynitrides, this method's mean error, and its root-mean-square error in a change, were: density 1% low and 5% (45 cases); Young's modulus 18% low and 21% (29 cases); index 1% high and 3% (34 cases); dielectric constant κ 3% low and 37% (76 cases); Tauc gap 13% low and 23% (31 cases, and 1 with no value). Over amorphous materials of all sorts, they were 1% high and 2% for 50 bond lengths, and 1% high and 13% for 53 coordination numbers. No formation energy or thermal conductivity was compared.", "properties": {"density": {"bar": "met", "least_change_taken_as_resolved": "12%"}, "Young's modulus": {"bar": "missed, with an error in a change of 21% (23% among films), against a bar of 11% and 64% for predicting no change", "least_change_taken_as_resolved": "26%"}, "refractive index": {"bar": "missed, with an error in a change of 4.1% among films, against a bar of 3.5% and 19% for predicting no change", "least_change_taken_as_resolved": "7%"}, "dielectric constant κ": {"bar": "missed, with an error in a change of 37% (45% among films), against a bar of 15% and 90% for predicting no change", "least_change_taken_as_resolved": "57%"}, "Tauc gap": {"bar": "missed, with an error in a change of 23%, against a bar of 9% and 39% for predicting no change", "least_change_taken_as_resolved": "26%"}, "mean bond length": {"bar": "missed, with an error in a change of 2.7% among films, against a bar of 2% and 22% for predicting no change", "least_change_taken_as_resolved": "4%"}, "mean coordination number": {"bar": "missed, with an error in a change of 13% (15% among films), against a bar of 10% and 69% for predicting no change", "least_change_taken_as_resolved": "17%"}}}, "atoms_in_the_cell": {"Ga": 2, "Hf": 3, "O": 69, "Ta": 24}, "density_g_per_cm3": 7.972, "youngs_modulus_gpa": 126.657, "mean_coordination": 5.828, "mean_bond_length_angstrom": 1.982, "formation_energy_ev_per_atom": -3.059, "static_dielectric_constant": 21.989, "refractive_index": 2.156, "tauc_gap_ev": 4.604, "bulk_modulus_gpa": 116.786, "shear_modulus_gpa": 48.003, "electronic_dielectric_constant": 4.459, "hse06_gap_between_levels_at_gamma_ev": 4.653, "failures": [], "structure_from_the_learned_potential": {"cubic_cell_side_angstrom": 10.885, "positions_angstrom": {"Ga": [[9.483, 5.539, 2.453], [5.599, 9.548, 4.707]], "Hf": [[4.903, 9.109, 1.164], [10.04, 9.355, 10.05], [2.636, 9.89, 3.446]], "O": [[3.461, 7.628, 0.963], [7.105, 2.156, 1.639], [10.628, 8.804, 8.255], [2.796, 2.978, 6.514], [9.17, 0.556, 2.36], [3.535, 4.864, 9.475], [10.118, 1.753, 7.961], [0.129, 0.178, 10.341], [6.912, 9.058, 1.614], [9.107, 1.875, 10.835], [5.186, 8.232, 5.857], [4.603, 9.193, 3.198], [8.591, 10.698, 9.1], [4.34, 2.371, 1.995], [3.131, 3.18, 4.192], [8.137, 6.715, 2.101], [4.618, 6.999, 8.67], [10.506, 2.66, 2.845], [5.632, 9.956, 8.668], [5.859, 7.359, 0.098], [1.818, 2.036, 0.604], [2.925, 10.778, 9.786], [7.637, 1.642, 7.149], [8.607, 3.688, 9.121], [8.157, 8.464, 9.689], [4.018, 2.295, 10.103], [6.121, 5.07, 8.117], [1.064, 0.096, 2.572], [5.52, 3.099, 5.403], [9.908, 8.766, 3.524], [7.927, 9.887, 6.574], [6.437, 5.72, 5.315], [8.34, 4.127, 3.013], [9.87, 5.717, 7.96], [2.841, 4.56, 1.182], [0.007, 7.461, 6.022], [5.264, 0.153, 0.311], [2.444, 8.19, 7.578], [7.642, 2.166, 4.391], [5.735, 0.391, 5.453], [0.286, 6.408, 2.166], [1.873, 8.01, 2.92], [5.659, 4.098, 0.112], [9.447, 4.343, 0.851], [3.891, 5.741, 6.582], [0.589, 4.437, 10.105], [1.275, 0.041, 7.195], [9.533, 0.346, 4.962], [5.746, 4.438, 3.051], [8.599, 4.447, 5.733], [9.805, 6.883, 10.629], [9.208, 8.982, 0.985], [4.251, 1.15, 7.448], [6.46, 1.679, 9.566], [7.108, 7.542, 7.599], [9.722, 6.175, 4.267], [7.298, 9.943, 4.06], [1.07, 5.584, 4.803], [1.29, 9.238, 4.933], [0.986, 1.565, 5.159], [3.396, 0.441, 4.592], [3.44, 5.585, 3.983], [1.744, 2.522, 8.788], [0.97, 8.957, 0.411], [0.217, 3.652, 6.311], [3.123, 10.197, 1.48], [1.628, 5.46, 7.267], [1.74, 6.78, 9.961], [7.61, 5.818, 10.22]], "Ta": [[8.942, 2.633, 1.626], [2.608, 4.736, 5.537], [5.544, 2.206, 0.603], [10.818, 1.078, 3.774], [5.666, 5.591, 9.792], [0.34, 7.484, 4.066], [8.54, 9.705, 2.628], [7.324, 9.323, 8.211], [0.876, 1.984, 7.188], [2.26, 3.557, 10.333], [4.592, 0.65, 9.198], [1.731, 0.181, 0.384], [1.642, 7.309, 0.943], [0.982, 9.074, 6.899], [3.917, 4.195, 2.751], [5.683, 6.625, 6.723], [2.765, 6.412, 8.41], [9.672, 5.175, 9.778], [4.167, 1.835, 5.62], [7.8, 7.466, 0.463], [7.702, 0.691, 5.56], [10.236, 5.313, 6.102], [7.09, 4.043, 4.492], [8.372, 1.826, 8.972]]}}, "structure_relaxed_by_dft": {"cubic_cell_side_angstrom": 10.844, "positions_angstrom": {"Ga": [[9.441, 5.505, 2.464], [5.555, 9.515, 4.695]], "Hf": [[4.882, 9.054, 1.142], [10.019, 9.284, 10.011], [2.632, 9.829, 3.408]], "O": [[3.443, 7.575, 0.948], [7.066, 2.12, 1.659], [10.567, 8.762, 8.203], [2.774, 2.974, 6.5], [9.145, 0.577, 2.363], [3.53, 4.855, 9.434], [10.075, 1.746, 7.942], [0.123, 0.17, 10.279], [6.877, 9.038, 1.612], [9.067, 1.861, 10.802], [5.138, 8.216, 5.869], [4.584, 9.119, 3.179], [8.552, 10.647, 9.07], [4.302, 2.365, 2.002], [3.117, 3.171, 4.176], [8.101, 6.704, 2.12], [4.628, 6.989, 8.622], [10.491, 2.681, 2.834], [5.614, 9.913, 8.621], [5.824, 7.334, 0.095], [1.8, 2.027, 0.617], [2.912, 10.733, 9.746], [7.596, 1.634, 7.127], [8.557, 3.685, 9.103], [8.131, 8.408, 9.645], [3.985, 2.293, 10.071], [6.109, 5.032, 8.078], [1.068, 0.09, 2.536], [5.509, 3.088, 5.37], [9.872, 8.73, 3.506], [7.942, 9.831, 6.531], [6.411, 5.725, 5.276], [8.293, 4.106, 2.995], [9.82, 5.709, 7.944], [2.789, 4.604, 1.173], [0.008, 7.427, 6.01], [5.24, 0.153, 0.312], [2.457, 8.172, 7.54], [7.643, 2.155, 4.365], [5.712, 0.403, 5.431], [0.277, 6.37, 2.187], [1.866, 7.965, 2.884], [5.636, 4.08, 0.13], [9.404, 4.336, 0.848], [3.877, 5.692, 6.581], [0.586, 4.43, 10.071], [1.281, 0.047, 7.167], [9.523, 0.328, 4.942], [5.727, 4.441, 3.032], [8.556, 4.426, 5.735], [9.805, 6.887, 10.616], [9.158, 8.98, 0.981], [4.21, 1.15, 7.404], [6.416, 1.675, 9.535], [7.133, 7.493, 7.55], [9.654, 6.163, 4.276], [7.258, 9.907, 4.051], [1.052, 5.561, 4.756], [1.294, 9.189, 4.902], [1.016, 1.561, 5.128], [3.387, 0.419, 4.561], [3.434, 5.572, 3.974], [1.733, 2.531, 8.753], [0.969, 8.908, 0.417], [0.212, 3.63, 6.267], [3.124, 10.132, 1.458], [1.581, 5.466, 7.21], [1.724, 6.777, 9.884], [7.595, 5.804, 10.195]], "Ta": [[8.903, 2.619, 1.645], [2.586, 4.714, 5.516], [5.519, 2.185, 0.607], [10.795, 1.084, 3.748], [5.654, 5.567, 9.755], [0.344, 7.446, 4.046], [8.504, 9.681, 2.63], [7.318, 9.291, 8.172], [0.883, 1.979, 7.153], [2.261, 3.531, 10.309], [4.579, 0.645, 9.153], [1.709, 0.161, 0.387], [1.629, 7.228, 0.926], [0.983, 9.037, 6.867], [3.905, 4.194, 2.724], [5.673, 6.61, 6.718], [2.766, 6.381, 8.355], [9.632, 5.165, 9.765], [4.142, 1.823, 5.583], [7.772, 7.457, 0.48], [7.684, 0.685, 5.538], [10.204, 5.314, 6.095], [7.064, 4.037, 4.494], [8.349, 1.827, 8.942]]}}, "run_times": ["melt and quench on the learned potential PET-MAD-S 1.6 (with VASP's single points, to correct its pressure), 6 runs (97 to 101 atoms): 8,850 to 13,060 s each on 4 vCPUs (AMD EPYC).", "r²SCAN+rVV10 relaxation in VASP, 6 runs (97 to 101 atoms): 904 to 2,424 s each on 16 vCPUs (AMD EPYC, Intel Xeon).", "r²SCAN response to a field in VASP, 4 runs (97 to 101 atoms): 1,133 to 2,930 s each on 16 vCPUs (AMD EPYC, Intel Xeon).", "r²SCAN+rVV10 force constants in VASP, 4 runs (97 to 101 atoms): 835 to 2,163 s each on 16 vCPUs (AMD EPYC, Intel Xeon).", "r²SCAN+rVV10 elastic constants in VASP, 6 runs (97 to 101 atoms): 1,617 to 3,131 s each on 16 vCPUs (AMD EPYC, Intel Xeon).", "HSE06 levels in VASP, 4 runs (97 to 101 atoms): 256 to 445 s each on 16 vCPUs (AMD EPYC, Intel Xeon).", "r²SCAN optical spectrum in VASP, 4 runs (97 to 101 atoms): 502 to 1,113 s each on 16 vCPUs (AMD EPYC, Intel Xeon).", "r²SCAN response to a field in VASP (again, by damped steps, as the Born charges had missed their sum rule) (101 atoms): 4,214 s on 16 vCPUs (AMD EPYC)."]}